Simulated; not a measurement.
{"formula": "Au2RhIn", "space_group": "I-4m2", "property": "plasma frequency and Fermi velocity", "method": {"name": "r²SCAN", "program": "The DFT code and BoltzTraP2 26.3.1", "known_error": "In our tests on 28 metals, its plasma frequencies missed the measured ones by 13% in the median and were mostly too high, most of all in the magnets Fe and FeSn, at 1.7 and 2.6 times the measured."}, "notes": ["BoltzTraP2 interpolated the bands from 301 irreducible k-points. The sums over the Fermi surface are at 300 K, without spin–orbit coupling. The plasma frequency is Drude's, unscreened. All electrons are taken to have one mean free path λ, which isn't calculated. Correlations that make electrons heavier are left out."], "caution": "The crystal's structure or ground state is in some doubt; see the notes after the results.", "structure": {"cell": {"a": 4.184, "c": 7.793}, "sites": [["Au", "2a", 0, 0, 0], ["Au", "2c", 0, 0.5, 0.25], ["Rh", "2b", 0, 0, 0.5], ["In", "2d", 0, 0.5, 0.75]], "relaxed_in": "r²SCAN", "starting_structure": "a calculated one from the Alexandria database"}, "values": {"plasma_frequency_eV": 5.97, "rms_fermi_velocity_1e5_m_per_s": 8.75, "resistivity_times_mean_free_path_1e-16_ohm_m2": 12.2, "lowest_plasma_frequency_eV": 5.01, "highest_plasma_frequency_eV": 7.53, "resistivity_times_mean_free_path_along_best_axis_1e-16_ohm_m2": 7.69, "resistivity_times_mean_free_path_along_worst_axis_1e-16_ohm_m2": 17.1}, "ground_state": {"method": "r²SCAN", "program": "dft", "energy_above_hull_meV_per_atom": 75, "magnetic_order": "none"}, "notes_on_the_results": {"notes": ["The plasma frequency is 5.01 eV in the ab plane and 7.53 along c, with a root mean square of 5.97. On their own k-mesh, these sums have 0.30 states per eV and atom at the Fermi level.", "The resistivity times λ is 17.1 × 10⁻¹⁶ Ω m² in the ab plane and 7.69 along c, with a harmonic mean of 12.2.", "The remaining notes are on the crystal's structure and ground state.", "Another structure of this formula, one from Alexandria in space group P4/mmm, lies 58 meV per atom below the crystal."]}, "run_times": {"this_property": ["r²SCAN single point with band energies, 3 runs (4 atoms, 800 k-points): from 11 s (bands at 105 k-points) to 54 s (bands at 320 k-points) on 4 vCPUs (Intel Xeon), summing to 84 s.", "BoltzTraP2, band interpolation and Boltzmann transport, 2 runs (4 atoms, 4 bands): 9 s (105 irreducible k-points) and 10 s (301 irreducible k-points) on 4 vCPUs (Intel Xeon).", "Together these used 6.9 vCPU-minutes."]}}